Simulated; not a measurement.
{"formula": "Ba5La3Ga4O16", "space_group": "P1", "property": "Bader charges", "method": {"name": "r²SCAN, with Bader's analysis of the density", "program": "our DFT code", "known_error": "In our tests on over 100 crystals, our DFT code's and VASP's mean charges of an element differed by 0.01 e in the median, and by about 0.3 e at most, in perchlorates, where our DFT code's match a calculation with all the electrons."}, "notes": ["Sites are numbered by element in the order of the structure's list, and are given only where an element's atoms differ by 0.05 e or more.", "A Bader charge is not an oxidation state: in a salt it's usually smaller, and in an alloy it also counts how the atoms share the space.", "Our own script averages the atoms' charges, and gives any maximum of the density on a bond between two like atoms of a non-metal or metalloid to those atoms.", "Electrons between the atoms, as in an electride, count as an atom's unless the density has a maximum there.", "The remaining notes are on the crystal's structure and ground state.", "Without a U, r²SCAN can turn an insulating oxide or halide with moments into a metal.", "r²SCAN can give a metal moments that are too large, or that the real one lacks, and can choose the wrong order."], "caution": "The crystal's structure or ground state is in some doubt; see the notes after the results.", "values": {"mean_charges_e": {"Ba": 1.57, "La": 2.17, "Ga": 1.83, "O": -1.36}, "charges_of_unlike_sites_e": {"O1": -1.35, "O2": -1.38, "O3": -1.36, "O4": -1.37, "O5": -1.36, "O6": -1.32, "O7": -1.38, "O8": -1.38, "O9": -1.33, "O10": -1.35, "O11": -1.35, "O12": -1.37, "O13": -1.38, "O14": -1.29, "O15": -1.34, "O16": -1.38}, "mean_basin_volumes_Å3": {"Ba": 23.5, "La": 18.0, "Ga": 8.6, "O": 14.9}}, "structure": {"cell": {"a": 5.948, "b": 7.382, "c": 10.101, "alpha": 89.68, "beta": 89.59, "gamma": 89.6}, "sites": [["Ba", "1a", 0, 0, 0], ["Ba", "1a", 0.007, 0.1579, 0.3802], ["Ba", "1a", 0.4775, 0.8269, 0.4903], ["Ba", "1a", 0.5029, 0.3317, 0.1563], ["Ba", "1a", 0.9758, 0.5003, 0.6527], ["La", "1a", 0.4692, 0.6647, 0.8718], ["La", "1a", 0.5058, 0.1669, 0.7784], ["La", "1a", 0.9761, 0.6561, 0.272], ["Ga", "1a", 0.0011, 0.4505, 0.9864], ["Ga", "1a", 0.4775, 0.3929, 0.4939], ["Ga", "1a", 0.5031, 0.8721, 0.1542], ["Ga", "1a", 0.9745, 0.942, 0.6688], ["O", "1a", 0.1264, 0.6704, 0.0291], ["O", "1a", 0.2342, 0.3604, 0.8805], ["O", "1a", 0.2496, 0.9009, 0.2547], ["O", "1a", 0.2405, 0.9055, 0.7572], ["O", "1a", 0.2494, 0.4861, 0.3894], ["O", "1a", 0.394, 0.1622, 0.5385], ["O", "1a", 0.4845, 0.518, 0.6529], ["O", "1a", 0.4862, 0.0189, 1.0045], ["O", "1a", 0.6261, 0.6533, 0.1018], ["O", "1a", 0.7393, 0.9441, 0.259], ["O", "1a", 0.7415, 0.4025, 0.8942], ["O", "1a", 0.7303, 0.4528, 0.399], ["O", "1a", 0.7481, 0.8549, 0.7786], ["O", "1a", 0.8634, 0.172, 0.6406], ["O", "1a", 0.9785, 0.8152, 0.511], ["O", "1a", 0.9881, 0.3281, 0.1459]], "relaxed_in": "r²SCAN", "starting_structure": "a calculated one from the Materials Project"}, "ground_state": {"method": "r²SCAN", "program": "our DFT code", "energy_above_hull_meV_per_atom": 38, "magnetic_order": "ferromagnetic", "kind_of_order_is_decided_in_this_method": false}, "notes_on_the_results": {"notes": ["The remaining notes are on the crystal's structure and ground state.", "The magnetic order is undecided, since a rougher run with opposed spins, which are slight within the atomic spheres, ended near or below parallel spins and wasn't followed up.", "The ground state's Fermi level lies about 0.1 eV below a gap of about 4.7 eV, with 1 hole between them for every 28 atoms. A functional without exact exchange, or a high symmetry, can spread out a carrier that the real crystal traps."]}, "run_times": {"this_property": ["Our DFT code, r²SCAN single point with Bader charges (28 atoms, 216 k-points, spin-polarised): 6.4 min on 16 vCPUs (AMD EPYC)."]}}